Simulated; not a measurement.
{"formula": "ZrSiTe", "space_group": "P4/nmm", "property": "relaxed structure and formation energy", "method": {"name": "r²SCAN+rVV10", "program": "dft", "known_error": "On layered crystals in our tests, it missed measured formation enthalpies by 0.08 eV per atom and volumes by 1.9% on average. Its competing phases and elements may have used any of our builds. Put on one zero, their energies agreed within 0.13 meV per atom in nine of ten, but about one magnetic run in fifty ended in another state."}, "notes": ["The values with spin–orbit coupling rest on a further run, with no atom moved. All the others leave it out.", "The hull is built from a list of measured and predicted phases of these elements, in the same method. Most of those were relaxed by a learned potential and then loosely by DFT, which in a few left the potential's cell as it was.", "In our tests the cohesive energies of 22 transition metals missed by 0.4 eV per atom on average, and a compound carries its elements' errors in proportion.", "The states at the Fermi level are averaged over about 0.1 eV.", "The formation energy is relative to ω-Zr (lower in r²SCAN+rVV10 than its usual form), diamond Si and trigonal Te.", "Our list of phases has no other structure of this formula, so none was compared."], "values": {"formation_energy_eV_per_atom": -0.917, "energy_above_hull_meV_per_atom": 0, "cohesive_energy_eV_per_atom": 5.35, "band_gap_eV": 0.0, "states_at_fermi_level_per_eV_per_atom": 0.21, "unenhanced_sommerfeld_coefficient_mJ_per_K2_per_mol_of_atoms": 0.49, "density_g_per_cm3": 6.12, "volume_Å3_per_atom": 22.33, "magnetic_order": "none", "formation_energy_with_spin_orbit_eV_per_atom": -0.913, "band_gap_with_spin_orbit_eV": 0.0, "states_at_fermi_level_with_spin_orbit_per_eV_per_atom": 0.21, "dimensions_of_bonding": 2, "is_polar": false, "nearest_neighbours_Å": {"Si–Si": 2.6, "Zr–Si": 2.82, "Zr–Te": 2.93}, "neighbours": {"Zr": "4 Si at 2.82 Å, 4 Te at 2.93 Å and 4 Zr at 3.68 Å", "Si": "4 Si at 2.60 Å and 4 Zr at 2.82 Å", "Te": "4 Zr at 2.93 Å"}, "lowest_mixture_of_other_formulas": [{"formula": "ZrSi2", "space_group": "Cmcm", "share_of_atoms": 0.5, "formation_energy_eV_per_atom": -0.684, "structure_is_from": "the Materials Project"}, {"formula": "ZrTe2", "space_group": "P-3m1", "share_of_atoms": 0.5, "formation_energy_eV_per_atom": -1.057, "structure_is_from": "the Materials Project"}], "energy_above_that_mixture_meV_per_atom": -46}, "measured": ["Measured at 295 K: a = 3.697 Å and c = 9.508 Å (Bensch and Dürichen, Acta Crystallographica C, 1994; COD 2009556). The relaxed volume is 3.1% larger. In the measured cell, the relaxed fractional coordinates put every atom within 0.09 Å of its measured place.", "The measured bulk modulus is 40.9 ± 2.5 GPa, with a pressure derivative of 9.2, by x-ray diffraction under pressure, on a single crystal (Krottenmüller et al., arXiv:2002.01175, 2020).", "Measured: density 6.309 g/cm³ (tetragonal, X-ray density from lattice parameters).", "Measured: volume 21.58 Å³/atom (diffraction)."], "structure": {"origin_choice": 2, "cell": {"a": 3.683, "c": 9.877}, "sites": [["Zr", "2c", 0.25, 0.25, 0.2156], ["Si", "2a", 0.75, 0.25, 0], ["Te", "2c", 0.25, 0.25, 0.6485]], "relaxed_in": "r²SCAN+rVV10", "before_relaxation": {"source": "a measured one from the Crystallography Open Database", "space_group": "P4/nmm", "origin_choice": 2, "cell": {"a": 3.697, "c": 9.508}, "sites": [["Zr", "2c", 0.25, 0.25, 0.2238], ["Si", "2a", 0.75, 0.25, 0], ["Te", "2c", 0.25, 0.25, 0.6399]]}}, "notes_on_the_results": {"notes": ["DFT reaches this structure both by itself and after a learned potential has taken the relaxation's first steps. No distortion of lower symmetry was looked for, except any that an order of spins or orbitals brings, so the crystal may be unstable against one.", "Through its 4 Te, Zr shares edges with 4 Zr, and corners with 4 Zr (Zr–Te–Zr 125°). That count leaves out Si.", "The strongest bonds, judged by their lengths, form layers, and the shortest contact between those is Te–Te at 3.92 Å.", "The relaxed crystal is itself among the listed phases, one from the Materials Project, and the Materials Project or the COD lists a sample in its space group.", "No lower state came from starting with parallel spins.", "It has no gap, as the valence and conduction bands overlap, by at least 0.65 eV.", "With spin–orbit coupling it has no gap, as the valence and conduction bands overlap by at least 0.58 eV. Without it there is none, as they overlap by at least 0.65 eV. The two overlaps come from different k-points, so a change in them needn't all be the coupling's."]}, "run_times": {"relaxation_and_ground_state": ["r²SCAN+rVV10 single point, 5 runs (6 atoms): from 7 s (256 k-points, light settings) to 10 s (256 k-points, spin-polarised, light settings) on 4 vCPUs (AMD EPYC), summing to 43 s.", "r²SCAN+rVV10 relaxation, 2 runs (6 atoms): 10 s (100 k-points, 5 steps) and 18 s (294 k-points, 7 steps) on 4 vCPUs (AMD EPYC).", "r²SCAN+rVV10 relaxation (6 atoms, 726 k-points, 6 steps): 15 s on 16 vCPUs (AMD EPYC).", "r²SCAN+rVV10 single point with band energies, 2 runs (6 atoms, 324 k-points): 6 s (bands at 164 k-points) and 9 s (bands at 495 k-points) on 16 vCPUs (AMD EPYC).", "r²SCAN+rVV10 single point with band energies, 2 runs (6 atoms, 324 k-points): 9 s (bands at 10 k-points) and 10 s (bands at 29 k-points) on 4 vCPUs (AMD EPYC).", "r²SCAN+rVV10 single point with density of states (6 atoms, 128 k-points, 1,024-point k-mesh for the density of states): 11 s on 4 vCPUs (AMD EPYC).", "r²SCAN+rVV10+SOC single point with density of states (6 atoms, 128 k-points, 1,024-point k-mesh for the density of states): 12 s on 16 vCPUs (AMD EPYC).", "r²SCAN+rVV10+SOC single point with band energies (6 atoms, 128 k-points, bands at 13 k-points): 6 s on 16 vCPUs (AMD EPYC).", "Together these used 20 vCPU-minutes."]}}